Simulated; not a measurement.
{"material": "amorphous SiO₂/largely crystalline HfO₂ with an oxide layer of Eu", "family": "dipole layers between amorphous silica and largely crystalline hafnia", "design": {"dopant": "Eu", "codopant": null, "share": 50}, "added_cations_1e14_per_cm2": {"Eu": 7.26}, "method": "Learned potentials made this structure. NEP89 quenched the two films, and PET-MAD relaxed them, and then, with every mass set to 25 u, melted the middle of the stack at 5000 K, held it at 3200 K for 4.5 ps, cooled it to 1400 K in 9 ps and then to 100 K, and relaxed it. r²SCAN in VASP at 420 eV (PAW, Γ point, dipole correction) then relaxed it for up to 12 steps, towards 0.12 eV/Å. Atoms tagged 0 stayed where the potentials put them, and those tagged 2 moved as one body. A threshold shift is the vacuum step of a blank, which is the same stack with a layer of HfO₂, less this stack's. The learned potential is poor for open 4f shells, so it melted Y in place of Eu, and only the DFT relaxation tells the two apart. There Eu is trivalent, with its 4f electrons held in the core, so their levels are left out of the gap. Our DFT code has no PAW file of Eu, Gd or Yb with 4f in the core, so VASP calculated these cells. The undoped ones are our DFT code's.", "check_against_measurements": "This method missed its check: for six elements, differences between mean shifts were 0.32 V off, where 0.25 was allowed and predicting no change gives 0.44. That supports a large change's direction, and not its size. The other quantities are unchecked. No measured shift was compared for Eu.", "limits": "There is no silicon channel, gate metal or fixed charge, and the layer was put at the interface by hand. The potentials have no explicit long-range electrostatics. PET-MAD's energies favour large dipoles more than r²SCAN's do, so it probably exaggerates differences between layers. The slab's free faces can set its gap. The melt's height is fixed by an assumed volume for each oxide, which the added thickness mostly repeats.", "note": "This is one small glass. Its step scatters from glass to glass by 0.6 to 1.2 V, depending on the layer, so only the mean of many is a prediction. A state's shares are of its weight inside VASP's PAW spheres, and another division would give other shares.", "zero_of_the_shifts": "The blank only adds HfO₂ to HfO₂, which should shift nothing, yet its vacuum step lies 0.26 ± 0.05 V from that of the stack with no layer, for an unknown cause. So the zero of these shifts is unsure by about that much, and those from the blank were mostly more negative than the measured ones.", "threshold_shift_of_all_cells_V": {"mean": -0.406, "standard_error": 0.071, "cells": 128, "mean_from_the_stack_with_no_layer": -0.141}, "r2SCAN": {"vacuum_step_hafnia_less_silica_eV": -0.969, "slab_gap_eV": 3.988, "highest_filled_state_shares": {"Si": 0.0, "O": 0.93, "Hf": 0.0, "Eu": 0.06}, "lowest_empty_state_shares": {"Si": 0.01, "O": 0.15, "Hf": 0.62, "Eu": 0.22}, "threshold_shift_V": -0.404, "largest_force_left_eV_per_angstrom": 0.243, "dopants": {"Eu": {"effective_coordination_number": 4.71, "oxygen_bond_angstrom": 2.268, "share_of_its_oxygens_on_Si": 0.53, "share_of_its_oxygens_on_Hf": 0.47}}, "Si_O_Si_bridges": 41, "oxygens_on_one_Si": 14, "O_O_bonds": 0}, "structure_from_the_learned_potentials": {"cell_angstrom": [10.5, 10.5, 29.0], "elements": "Si Si Si O Si O Si O O O O Si Si Si Si O O Si O Si Si O O Si O Si O O Si O O Si O Si O Si Si O Si Si Si O O O O O O O O Si O O O O Si O O O O O O O O O O O O O O O O O O Hf Hf O O O O O O O O O Hf O O O O O O O O Hf O O O Hf O Hf O O Hf O Hf Hf Hf O O O Hf O O Hf Hf O O Hf O O Hf Hf O O O Hf Hf O O Hf Hf O Hf O O O O Hf Hf O O Hf O O O O O O Eu Eu O Eu O Eu Eu Eu Eu O O O O O Eu O", "tags": "10111100011101110101110110100110100001000111000001010100100100000101011121111211211122212221211122121122112222222211222211212111121121211212122111111111111111111111", "positions_angstrom": [[2.934, 6.948, 11.163], [4.583, 10.281, 6.036], [5.639, 5.94, 10.888], [2.5, 8.493, 11.343], [0.952, 9.213, 11.513], [7.337, 3.596, 9.973], [7.96, 3.932, 8.422], [3.571, 0.845, 5.278], [2.392, 4.998, 7.54], [2.995, 2.67, 11.725], [5.954, 6.845, 9.595], [7.447, 8.402, 14.177], [2.43, 1.911, 5.795], [2.931, 5.97, 13.75], [5.72, 3.102, 10.038], [5.457, 1.964, 11.16], [4.439, 0.126, 7.639], [3.88, 1.42, 11.322], [9.932, 1.533, 7.294], [8.214, 6.847, 11.926], [9.95, 1.22, 11.126], [4.532, 6.938, 11.634], [4.771, 2.489, 8.817], [5.503, 10.164, 15.862], [5.018, 4.518, 10.535], [3.667, 1.329, 8.441], [3.065, 6.433, 9.666], [2.744, 3.464, 5.367], [8.448, 7.494, 6.593], [0.589, 8.97, 13.052], [9.718, 7.169, 18.139], [3.612, 7.319, 6.323], [3.744, 7.373, 14.092], [7.721, 10.218, 5.854], [0.664, 5.128, 5.674], [2.115, 6.365, 8.372], [6.062, 6.389, 8.062], [10.471, 2.743, 11.23], [2.249, 4.91, 5.915], [8.604, 1.15, 8.148], [9.87, 1.815, 5.691], [3.295, 0.781, 9.902], [0.116, 8.471, 10.317], [8.707, 6.824, 10.343], [9.361, 3.34, 5.353], [0.924, 1.578, 5.226], [7.606, 2.42, 7.963], [9.434, 7.773, 7.871], [8.337, 8.736, 5.552], [9.932, 7.364, 9.378], [4.711, 6.505, 7.201], [2.186, 5.972, 12.237], [7.852, 10.403, 7.467], [9.285, 0.8, 12.549], [9.651, 4.77, 6.097], [9.295, 4.494, 7.669], [0.625, 6.31, 9.021], [6.132, 10.405, 5.509], [3.072, 6.178, 5.267], [9.332, 6.419, 12.958], [4.128, 8.732, 5.737], [7.008, 7.414, 7.287], [8.808, 6.131, 5.762], [6.715, 4.896, 8.051], [2.352, 7.602, 7.333], [6.983, 6.982, 14.722], [8.712, 0.802, 5.111], [3.933, 0.228, 12.381], [2.51, 1.845, 7.422], [9.054, 0.952, 9.715], [6.872, 5.829, 11.942], [0.826, 0.258, 11.066], [8.603, 1.667, 23.816], [2.911, 6.91, 19.782], [8.61, 10.372, 19.839], [6.476, 0.577, 16.791], [4.641, 10.443, 18.459], [8.573, 3.418, 21.861], [7.395, 3.555, 14.961], [4.186, 0.445, 15.414], [0.919, 8.653, 23.889], [4.416, 8.611, 20.256], [7.086, 3.469, 17.891], [9.82, 10.347, 18.251], [4.728, 5.155, 22.345], [8.607, 8.66, 23.825], [8.57, 10.407, 21.869], [6.248, 9.569, 14.437], [5.848, 3.409, 22.049], [3.358, 1.66, 23.827], [8.576, 6.918, 21.86], [4.49, 1.728, 20.203], [0.603, 6.912, 22.06], [3.074, 3.384, 19.657], [4.469, 3.238, 18.113], [1.903, 1.674, 19.928], [3.359, 8.651, 23.816], [7.317, 6.909, 23.442], [1.896, 0.312, 17.73], [9.983, 5.164, 22.347], [7.278, 1.544, 19.674], [1.41, 1.788, 14.314], [7.312, 3.413, 23.442], [3.324, 6.889, 21.867], [8.408, 6.936, 19.682], [3.067, 0.008, 19.726], [9.983, 8.658, 22.358], [3.318, 10.412, 21.871], [3.319, 3.4, 21.862], [3.357, 5.146, 23.822], [9.984, 1.661, 22.354], [0.917, 1.662, 23.884], [0.914, 5.161, 23.879], [7.315, 10.411, 23.45], [5.596, 8.531, 18.584], [7.173, 5.107, 19.912], [0.596, 3.411, 22.063], [2.068, 10.407, 23.459], [6.168, 8.656, 23.873], [0.597, 10.408, 22.076], [0.397, 1.666, 18.385], [5.704, 5.146, 18.385], [6.162, 5.16, 23.871], [1.868, 6.931, 17.86], [8.604, 5.168, 23.812], [8.296, 3.466, 19.787], [5.752, 1.689, 18.41], [9.637, 3.364, 18.32], [1.772, 3.171, 17.806], [2.067, 6.903, 23.452], [0.57, 8.706, 17.964], [1.942, 8.782, 19.6], [4.727, 1.66, 22.351], [9.686, 8.633, 20.286], [6.165, 1.666, 23.874], [9.763, 1.654, 20.214], [6.863, 6.892, 18.268], [4.735, 8.655, 22.349], [8.72, 3.365, 16.35], [5.843, 10.41, 22.065], [9.967, 1.774, 16.303], [2.067, 3.407, 23.45], [5.849, 6.905, 22.051], [4.483, 5.045, 20.113], [9.774, 5.033, 16.134], [1.775, 5.958, 14.878], [5.041, 5.439, 16.43], [9.663, 5.238, 20.136], [2.59, 1.723, 16.068], [4.699, 8.946, 12.862], [8.829, 8.893, 14.782], [1.358, 3.288, 12.707], [7.221, 8.959, 19.633], [0.433, 5.197, 18.155], [10.227, 7.001, 14.881], [10.244, 0.136, 14.35], [6.02, 5.063, 14.509], [7.432, 8.26, 12.486], [1.959, 5.115, 19.808], [0.737, 8.7, 16.024], [5.102, 8.717, 16.567], [3.893, 4.701, 13.818], [3.511, 7.04, 16.343], [4.349, 6.902, 18.4]]}, "structure_after_r2SCAN": {"cell_angstrom": [10.5, 10.5, 29.0], "elements": "Si Si Si O Si O Si O O O O Si Si Si Si O O Si O Si Si O O Si O Si O O Si O O Si O Si O Si Si O Si Si Si O O O O O O O O Si O O O O Si O O O O O O O O O O O O O O O O O O Hf Hf O O O O O O O O O Hf O O O O O O O O Hf O O O Hf O Hf O O Hf O Hf Hf Hf O O O Hf O O Hf Hf O O Hf O O Hf Hf O O O Hf Hf O O Hf Hf O Hf O O O O Hf Hf O O Hf O O O O O O Eu Eu O Eu O Eu Eu Eu Eu O O O O O Eu O", "tags": "10111100011101110101110110100110100001000111000001010100100100000101011121111211211122212221211122121122112222222211222211212111121121211212122111111111111111111111", "positions_angstrom": [[2.897, 6.996, 11.113], [4.583, 10.281, 6.036], [5.6, 5.952, 10.873], [2.5, 8.558, 11.244], [0.949, 9.273, 11.462], [7.328, 3.585, 9.975], [7.96, 3.932, 8.422], [3.571, 0.845, 5.278], [2.392, 4.998, 7.54], [2.931, 2.775, 11.531], [5.929, 6.857, 9.586], [7.368, 8.54, 14.106], [2.43, 1.911, 5.795], [2.793, 6.053, 13.68], [5.713, 3.089, 10.051], [5.407, 1.952, 11.172], [4.439, 0.126, 7.639], [3.798, 1.474, 11.298], [9.932, 1.533, 7.294], [8.164, 6.926, 11.89], [9.882, 1.24, 11.088], [4.482, 6.928, 11.611], [4.771, 2.489, 8.817], [5.464, 10.357, 15.771], [5.02, 4.512, 10.538], [3.667, 1.329, 8.441], [3.083, 6.43, 9.642], [2.744, 3.464, 5.367], [8.448, 7.494, 6.593], [0.599, 9.003, 12.997], [9.52, 7.319, 17.955], [3.612, 7.319, 6.323], [3.6, 7.472, 13.949], [7.721, 10.218, 5.854], [0.664, 5.128, 5.674], [2.115, 6.365, 8.372], [6.062, 6.389, 8.062], [10.335, 2.783, 11.131], [2.249, 4.91, 5.915], [8.604, 1.15, 8.148], [9.87, 1.815, 5.691], [3.293, 0.751, 9.887], [0.102, 8.542, 10.269], [8.691, 6.874, 10.32], [9.361, 3.34, 5.353], [0.924, 1.578, 5.226], [7.606, 2.42, 7.963], [9.434, 7.773, 7.871], [8.337, 8.736, 5.552], [9.931, 7.397, 9.375], [4.711, 6.505, 7.201], [2.061, 6.069, 12.164], [7.852, 10.403, 7.467], [9.196, 0.794, 12.482], [9.651, 4.77, 6.097], [9.295, 4.494, 7.669], [0.632, 6.334, 9.05], [6.132, 10.405, 5.509], [3.072, 6.178, 5.267], [9.272, 6.486, 12.924], [4.128, 8.732, 5.737], [7.008, 7.414, 7.287], [8.808, 6.131, 5.762], [6.715, 4.896, 8.051], [2.352, 7.602, 7.333], [6.861, 7.127, 14.628], [8.712, 0.802, 5.111], [3.744, 0.34, 12.422], [2.51, 1.845, 7.422], [9.016, 0.903, 9.695], [6.84, 5.892, 11.917], [0.798, 0.328, 11.049], [8.403, 1.806, 23.658], [2.766, 7.034, 19.658], [8.43, 10.51, 19.69], [6.461, 0.665, 16.776], [4.503, 10.588, 18.345], [8.372, 3.557, 21.703], [7.228, 3.551, 14.879], [4.208, 0.755, 15.37], [0.718, 8.792, 23.731], [4.257, 8.758, 20.113], [6.893, 3.599, 17.778], [9.679, 10.479, 18.13], [4.527, 5.294, 22.187], [8.406, 8.798, 23.667], [8.37, 10.545, 21.711], [6.201, 9.741, 14.348], [5.647, 3.548, 21.891], [3.157, 1.799, 23.67], [8.375, 7.056, 21.702], [4.323, 1.88, 20.058], [0.402, 7.05, 21.902], [2.905, 3.518, 19.538], [4.279, 3.36, 17.966], [1.74, 1.812, 19.826], [3.158, 8.789, 23.658], [7.116, 7.047, 23.284], [1.782, 0.468, 17.654], [9.783, 5.302, 22.189], [7.111, 1.677, 19.547], [1.344, 1.98, 14.186], [7.111, 3.552, 23.284], [3.123, 7.028, 21.71], [8.219, 7.084, 19.517], [2.907, 0.153, 19.577], [9.783, 8.797, 22.2], [3.117, 10.551, 21.713], [3.118, 3.538, 21.704], [3.156, 5.285, 23.664], [9.783, 1.8, 22.196], [0.716, 1.8, 23.726], [0.713, 5.3, 23.722], [7.114, 10.549, 23.292], [5.441, 8.684, 18.449], [7.0, 5.256, 19.749], [0.395, 3.55, 21.905], [1.867, 10.546, 23.301], [5.967, 8.795, 23.715], [0.396, 10.547, 21.918], [0.248, 1.774, 18.292], [5.52, 5.303, 18.239], [5.962, 5.298, 23.713], [1.685, 7.062, 17.828], [8.403, 5.306, 23.654], [8.093, 3.604, 19.651], [5.591, 1.835, 18.293], [9.436, 3.417, 18.205], [1.603, 3.326, 17.752], [1.866, 7.042, 23.294], [0.406, 8.824, 17.919], [1.792, 8.929, 19.489], [4.526, 1.799, 22.193], [9.523, 8.769, 20.12], [5.964, 1.805, 23.716], [9.595, 1.758, 20.084], [6.688, 7.034, 18.12], [4.534, 8.793, 22.191], [8.559, 3.391, 16.254], [5.642, 10.549, 21.907], [9.91, 1.877, 16.202], [1.867, 3.546, 23.292], [5.648, 7.044, 21.893], [4.314, 5.198, 19.962], [9.572, 5.056, 16.029], [1.661, 6.04, 14.832], [4.861, 5.596, 16.315], [9.467, 5.372, 19.992], [2.531, 2.015, 15.987], [4.675, 9.038, 12.736], [8.747, 8.999, 14.742], [1.276, 3.471, 12.552], [7.07, 9.076, 19.49], [0.264, 5.284, 18.068], [10.06, 7.05, 14.922], [10.248, 0.218, 14.304], [5.893, 5.143, 14.404], [7.388, 8.357, 12.412], [1.817, 5.242, 19.734], [0.737, 8.785, 15.991], [4.976, 8.914, 16.43], [3.724, 4.76, 13.713], [3.282, 7.293, 16.228], [4.197, 7.07, 18.273]]}, "run_times": ["melt and quench of 2 cells with the learned potential PET-MAD, 64 runs (164 atoms): 2,331 to 5,099 s each on 4 vCPUs (AMD EPYC, Intel Xeon).", "r²SCAN relaxation in VASP, 128 runs (164 atoms): 930 to 4,250 s each on 16 vCPUs (AMD EPYC, Intel Xeon).", "HSE06 single point in VASP, 4 runs (164 atoms): 1,273 to 1,551 s each on 16 vCPUs (AMD EPYC)."]}